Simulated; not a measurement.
{"formula": "Hf3Zn", "space_group": "Pm-3m", "property": "relaxed structure and formation energy", "method": {"name": "r²SCAN", "program": "dft", "known_error": "On alloys and other crystals with few anions or none in our tests, it missed measured formation enthalpies by 0.05 eV per atom and volumes by 1.5% on average. Its competing phases and elements may have used any of our builds. Put on one zero, their energies agreed within 0.13 meV per atom in nine of ten, but about one magnetic run in fifty ended in another state."}, "notes": ["A learned potential took the relaxation's first steps, and DFT finished it. No distortion of lower symmetry was looked for, except any that an order of spins or orbitals brings, so the crystal may be unstable against one.", "The values with spin–orbit coupling rest on a further run, with no atom moved. All the others leave it out.", "The hull is built from a list of measured and predicted phases of these elements, in the same method. Most of those were relaxed by a learned potential and then loosely by DFT, which in a few left the potential's cell as it was.", "In our tests the cohesive energies of 22 transition metals missed by 0.4 eV per atom on average, and a compound carries its elements' errors in proportion.", "The states at the Fermi level are averaged over about 0.1 eV.", "The formation energy is relative to hcp Hf and hcp Zn."], "values": {"formation_energy_eV_per_atom": -0.064, "energy_above_hull_meV_per_atom": 88, "cohesive_energy_eV_per_atom": 5.2, "band_gap_eV": 0.0, "states_at_fermi_level_per_eV_per_atom": 0.57, "unenhanced_sommerfeld_coefficient_mJ_per_K2_per_mol_of_atoms": 1.35, "density_g_per_cm3": 12.64, "volume_Å3_per_atom": 19.74, "magnetic_order": "none", "formation_energy_with_spin_orbit_eV_per_atom": -0.057, "band_gap_with_spin_orbit_eV": 0.0, "states_at_fermi_level_with_spin_orbit_per_eV_per_atom": 0.59, "dimensions_of_bonding": 3, "is_polar": false, "nearest_neighbours_Å": {"Hf–Hf": 3.03, "Hf–Zn": 3.03}, "neighbours": {"Hf": "8 Hf at 3.03 Å and 4 Zn at 3.03 Å [cuboctahedron]", "Zn": "12 Hf at 3.03 Å [cuboctahedron]"}, "lowest_mixture_of_other_formulas": [{"formula": "Hf2Zn", "space_group": "I4/mmm", "share_of_atoms": 0.75, "formation_energy_eV_per_atom": -0.202, "structure_is_from": "the Materials Project"}, {"formula": "Hf", "share_of_atoms": 0.25}], "energy_above_that_mixture_meV_per_atom": 88}, "structure": {"cell": {"a": 4.29}, "sites": [["Hf", "3c", 0, 0.5, 0.5], ["Zn", "1a", 0, 0, 0]], "relaxed_in": "r²SCAN", "before_relaxation": {"source": "a calculated one from the Alexandria database", "space_group": "Pm-3m", "cell": {"a": 4.314}, "sites": [["Hf", "3c", 0, 0.5, 0.5], ["Zn", "1a", 0, 0, 0]]}}, "notes_on_the_results": {"notes": ["Another structure of this formula, one built by analogy in space group I4/mmm, lies 7 meV per atom above the crystal.", "The relaxed crystal is itself among the listed phases, one built by analogy.", "No lower state came from starting with parallel or opposed spins."]}, "run_times": {"relaxation_and_ground_state": ["The learned potential PET-MAD, first guess at the structure, which DFT may not use (4 atoms): 10 s on 4 vCPUs (AMD EPYC).", "r²SCAN single point, 10 runs: from 7 s (4 atoms, 432 k-points, light settings) to 32 s (8 atoms, 216 k-points, spin-polarised, light settings) on 4 vCPUs (Intel Xeon), summing to 2.7 min.", "r²SCAN relaxation, 2 runs (4 atoms): 14 s (500 k-points, 5 steps) and 28 s (2,916 k-points, 4 steps) on 4 vCPUs (Intel Xeon).", "r²SCAN single point with band energies (4 atoms, 9×9×9 k-mesh, bands at 118 k-points): 16 s on 4 vCPUs (Intel Xeon).", "r²SCAN single point with density of states (4 atoms, 2,048 k-points): 23 s on 4 vCPUs (Intel Xeon).", "r²SCAN+SOC single point with density of states (4 atoms, 2,048 k-points): 7 s on 16 vCPUs (AMD EPYC).", "Together these used 19 vCPU-minutes."]}}